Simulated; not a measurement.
{"formula": "Na2LiCuO2", "space_group": "P4_2/mnm", "property": "Bader charges", "method": {"name": "r²SCAN, with Bader's analysis of the density", "program": "our DFT code", "known_error": "In our tests on over 100 crystals, our DFT code's and VASP's mean charges of an element differed by 0.01 e in the median, and by about 0.3 e at most, in perchlorates, where our DFT code's match a calculation with all the electrons."}, "notes": ["A Bader charge is not an oxidation state: in a salt it's usually smaller, and in an alloy it also counts how the atoms share the space.", "Our own script averages the atoms' charges, and gives any maximum of the density on a bond between two like atoms of a non-metal or metalloid to those atoms.", "The remaining notes are on the crystal's structure and ground state.", "r²SCAN binds monovalent Cu in oxides too weakly against divalent Cu and the metal, by about 0.1 eV for each Cu atom in our test against measurement. So it makes Cu₂O unstable against CuO and Cu, though the real one is stable.", "r²SCAN puts Cu's and Ag's filled d levels too high, so such a compound's gap is typically 0.8 to 1.5 eV too narrow, and can close."], "values": {"mean_charges_e": {"Na": 0.84, "Li": 0.88, "Cu": 0.33, "O": -1.45}, "mean_basin_volumes_Å3": {"Na": 8.6, "Li": 3.8, "Cu": 22.2, "O": 18.9}}, "structure": {"cell": {"a": 5.071, "c": 6.311}, "sites": [["Na", "4d", 0, 0.5, 0.25], ["Li", "2a", 0, 0, 0], ["Cu", "2b", 0, 0, 0.5], ["O", "4f", 0.2499, 0.2499, 0]], "relaxed_in": "r²SCAN", "starting_structure": "a calculated one, made by putting other elements into a structure from the Materials Project or the Crystallography Open Database and relaxing it with the learned potential PET-OMat"}, "ground_state": {"method": "r²SCAN", "program": "our DFT code", "energy_above_hull_meV_per_atom": 34, "magnetic_order": "none"}, "run_times": {"this_property": ["Our DFT code, r²SCAN single point with Bader charges (12 atoms, 256 k-points): 20 s on 4 vCPUs (Intel Xeon)."]}}